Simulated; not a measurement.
{"formula": "PtSnSe4", "space_group": "C2/m", "property": "Seebeck coefficient against doping and temperature", "of": {"carriers": "electrons"}, "method": {"name": "Boltzmann equation at a constant relaxation time, on HSE06's bands with spin–orbit coupling, as our own script fitted them to its levels and r²SCAN's", "program": "The DFT code and BoltzTraP2 26.3.1", "known_error": "In our tests on 16 doped crystals with gaps under 1 eV in r²SCAN, it missed 66 measured coefficients by 20 μV/K in the median, and nine in ten by under 70."}, "notes": ["BoltzTraP2 interpolated the bands from 599 k-points that symmetry leaves distinct, and misses further points near the edges by about 2 meV.", "Each mass is that of one parabolic band with as many electrons and the same conductivity or Seebeck coefficient. Those are of the electrons alone, and count the undoped crystal's own among them.", "The values without an axis are for grains of all orientations side by side. In so low a symmetry the axes are the conductivity's principal ones, which are found anew at each doping and temperature.", "While one sign of carrier conducts, the coefficient depends on how the relaxation time changes with energy, and not on its length. The second set of values has scattering in proportion to the density of states, which in doped crystals missed measurements by more, nearly always falling short, and sometimes had the wrong sign.", "Doping only moves the Fermi level in the static crystal's bands, which is crude at 10²¹ per cm³. Phonon drag and polarons are left out, and whether the crystal can be so doped or so heated isn't calculated."], "caution": "Some of these results are doubtful; see the notes after them.", "values": {"net_doping_per_cm3": [1e+18, 1e+19, 1e+20, 1e+21], "seebeck_coefficient_microvolt_per_K": {"300 K": [-516, -324, -171, -76], "600 K": [-669, -472, -285, -131], "900 K": [-623, -539, -346, -166]}, "seebeck_coefficient_with_scattering_by_density_of_states_microvolt_per_K": {"300 K": [-423, -230, -67, -21], "600 K": [-543, -346, -163, -48], "900 K": [-168, -419, -235, -83]}, "seebeck_coefficient_by_axis_microvolt_per_K": {"best conducting": {"300 K": [-503, -309, -151, -86], "600 K": [-694, -497, -308, -146], "900 K": [-701, -559, -364, -179]}, "second": {"300 K": [-534, -342, -191, -66], "600 K": [-644, -447, -261, -113], "900 K": [-652, -517, -323, -147]}, "third": {"300 K": [-519, -327, -178, -71], "600 K": [-668, -471, -282, -127], "900 K": [-443, -533, -342, -165]}}, "conductivity_over_relaxation_time_1e18_per_ohm_m_s": {"300 K": [0.049, 0.49, 4.6, 38], "600 K": [0.041, 0.41, 4.0, 33], "900 K": [0.038, 0.34, 3.3, 29]}, "conductivity_over_relaxation_time_by_axis_1e18_per_ohm_m_s": {"best conducting": {"300 K": [0.068, 0.67, 5.9, 51], "600 K": [0.049, 0.49, 4.9, 47], "900 K": [0.049, 0.45, 4.5, 42]}, "second": {"300 K": [0.049, 0.49, 5.0, 39], "600 K": [0.048, 0.47, 4.5, 33], "900 K": [0.038, 0.35, 3.4, 27]}, "third": {"300 K": [0.03, 0.3, 2.8, 22], "600 K": [0.026, 0.26, 2.5, 20], "900 K": [0.027, 0.21, 2.0, 17]}}, "undoped_seebeck_coefficient_microvolt_per_K": {"600 K": 164, "900 K": 115}, "undoped_seebeck_coefficient_with_scattering_by_density_of_states_microvolt_per_K": {"600 K": 690, "900 K": 498}, "undoped_seebeck_coefficient_by_axis_microvolt_per_K": {"best conducting": {"600 K": 618, "900 K": 418}, "second": {"600 K": -308, "900 K": -187}, "third": {"600 K": -263, "900 K": -125}}, "undoped_conductivity_over_relaxation_time_1e18_per_ohm_m_s": {"600 K": 0.00042, "900 K": 0.02}, "undoped_conductivity_over_relaxation_time_by_axis_1e18_per_ohm_m_s": {"best conducting": {"600 K": 0.00062, "900 K": 0.029}, "second": {"600 K": 0.00032, "900 K": 0.018}, "third": {"600 K": 0.00031, "900 K": 0.014}}, "undoped_carriers_of_each_sign_per_cm3": {"600 K": 3900000000000000.0, "900 K": 2.2e+17}, "fermi_level_above_the_conduction_band_bottom_eV": {"300 K": [-0.08, -0.02, 0.06, 0.19], "600 K": [-0.25, -0.13, 0.0, 0.17], "900 K": [-0.44, -0.27, -0.08, 0.13]}, "conductivity_mass_in_electron_masses": {"300 K": [0.58, 0.58, 0.62, 0.75], "600 K": [0.69, 0.69, 0.71, 0.84], "900 K": [0.84, 0.84, 0.86, 0.98]}, "seebeck_mass_in_electron_masses": {"300 K": [1.2, 1.2, 1.6, 2.6], "600 K": [1.9, 2.0, 2.1, 2.5], "900 K": [2.2, 2.2, 2.3, 2.4]}, "highest_power_factor_over_relaxation_time_1e10_W_per_m_K2_s": {"300 K": 22, "600 K": 58, "900 K": 79}, "doping_at_that_power_factor_per_cm3": {"300 K": 8e+20, "600 K": 9e+20, "900 K": 1e+21}, "seebeck_coefficient_at_that_power_factor_microvolt_per_K": {"300 K": -83, "600 K": -138, "900 K": -169}, "with_a_coefficient_of_at_least_100_microvolt_per_K": {"highest_power_factor_over_relaxation_time_1e10_W_per_m_K2_s": {"300 K": 21}, "doping_at_that_power_factor_per_cm3": {"300 K": 5e+20}, "seebeck_coefficient_at_that_power_factor_microvolt_per_K": {"300 K": -100}}, "gap_of_these_bands_eV": 0.99}, "structure": {"cell": {"a": 11.817, "b": 3.775, "c": 6.51, "beta": 100.85}, "sites": [["Pt", "2a", 0, 0, 0], ["Sn", "2d", 0, 0.5, 0.5], ["Se", "4i", 0.129, 0, 0.3553], ["Se", "4i", 0.3808, 0, 0.1054]], "relaxed_in": "r²SCAN+rVV10", "starting_structure": "a calculated one from the Open Quantum Materials Database"}, "ground_state": {"method": "r²SCAN+rVV10", "program": "dft", "energy_above_hull_meV_per_atom": 7, "magnetic_order": "none"}, "notes_on_the_results": {"notes": ["The bands are r²SCAN's, corrected by a fit to HSE06's own levels at 48 k-points. Near the edges the fit misses a point that is left out of it by about 8 meV, on average.", "The bands have a gap of 0.99 eV, against a gap of 0.74 eV in r²SCAN with spin–orbit coupling. HSE06 was made self-consistent on a thin k-mesh, which can widen a narrow gap by about 0.05 eV.", "Within 0.3 eV of their bottom, the conduction bands have minima at the zone-boundary point k = (0.5, 0.5, −0.5) (2 valleys), at a point near k = (0.66, 0.23, 0.17) (4 valleys, 0.09 eV higher) and at a point near k = (0.37, 0.24, −0.27) (4 valleys, 0.22 eV higher). Here k is in the reciprocal axes of the conventional cell. Valleys with a barrier of under 15 meV between them count as one.", "The undoped crystal's own electrons and holes change the coefficient by 10 μV/K or more up to 10¹⁸ per cm³ at 900 K, and the second set's often at heavier doping and lower temperature too. Those values hang on the gap, and on giving electrons and holes the same relaxation time.", "The undoped values hang on the gap, and the coefficient above all on the assumption that electrons and holes have the same relaxation time. At 600 K they hold only for a perfect crystal, since a real one's defects can outnumber so few carriers. At 300 K the gap is too wide for the sums to give them.", "The highest power factor is sought among the dopings of 10¹⁷ to 10²¹ per cm³ that give the coefficient the carriers' own sign, and leave the Fermi level within 0.5 eV of the gap. At 300 K its coefficient is under 100 μV/K in size, so the carriers' own conduction of heat would leave a poor thermoelectric.", "The remaining notes are on the crystal's structure and ground state.", "The crystal's relaxation began in space group P-1 with 6 atoms in the primitive cell, and ended within 0.03 Å of the higher symmetry of space group C2/m.", "The crystal lies 7 meV per atom above another structure of this formula, one from our own calculations in space group P-1.", "At its size, the gap in r²SCAN+rVV10 is typically 20 to 40% too narrow, by our tests, and can be under half the real one."]}, "run_times": {"this_property": ["r²SCAN single point, 2 runs (6 atoms): 6 s (72 k-points) and 12 s (288 k-points) on 4 vCPUs (AMD EPYC).", "r²SCAN single point with band energies (6 atoms, 160 k-points, bands at 238 k-points): 9 s on 16 vCPUs (AMD EPYC).", "r²SCAN single point with band energies, 2 runs (6 atoms, 160 k-points): 9 s (bands at 30 k-points) and 12 s (bands at 48 k-points) on 4 vCPUs (AMD EPYC).", "r²SCAN+SOC single point with band energies, 9 runs (6 atoms, 128 k-points): from 9 s (bands at 12 k-points) to 22 s (bands at 102 k-points) on 16 vCPUs (AMD EPYC), summing to 2.4 min.", "Gaussian-process model of a hybrid's correction to the bands, 3 runs: 1 to 2 s each on 4 vCPUs (AMD EPYC), summing to 5 s.", "HSE06+SOC single point with band energies, 2 runs (6 atoms, 30 k-points, light settings): 43 s (bands at 16 k-points) and 44 s (bands at 20 k-points) on 16 vCPUs (AMD EPYC).", "BoltzTraP2, band interpolation and Boltzmann transport (6 atoms, 7 bands, 599 irreducible k-points): 10 s on 4 vCPUs (AMD EPYC).", "BoltzTraP2, band interpolation and search for valleys (6 atoms, 7 bands, 599 irreducible k-points): 8 s on 4 vCPUs (AMD EPYC).", "Together these used 68 vCPU-minutes."]}}